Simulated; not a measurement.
{"formula": "Mn3Pt4Al", "space_group": "I4/mmm", "property": "relaxed structure and formation energy", "method": {"name": "r²SCAN", "program": "our DFT code", "known_error": "On magnetic metals in our tests, it missed measured formation enthalpies by 0.08 eV per atom and volumes by 2% on average. Its competing phases and elements may have used any of our builds. Put on one zero, their energies agreed within 0.13 meV per atom in nine of ten, but about one magnetic run in fifty ended in another state."}, "notes": ["A learned potential took the relaxation's first steps, and DFT finished it. No distortion of lower symmetry was looked for, except any that an order of spins or orbitals brings, so the crystal may be unstable against one.", "The values with spin–orbit coupling rest on a further run, with no atom moved and the spins started along c. All the others leave it out. In our tests on six compounds, our DFT code and VASP differed by 0.01 eV per atom on average in the coupling's effect on the formation energy.", "The hull is built from a list of measured and predicted phases of these elements, in the same method. Most of those were relaxed by a learned potential and then loosely by DFT, which in a few left the potential's cell as it was.", "In our tests the cohesive energies of 22 transition metals missed by 0.4 eV per atom on average, and a compound carries its elements' errors in proportion.", "The states at the Fermi level are averaged over about 0.1 eV.", "A label such as Mn1 counts that element's sites, in the structure's order.", "The formation energy is relative to antiferromagnetic δ-Mn (lower in r²SCAN than its usual form), fcc Pt and fcc Al.", "Our list of phases has no other structure of this formula, so none was compared.", "r²SCAN can give a metal moments that are too large, or that the real one lacks, and can choose the wrong order.", "r²SCAN's large moments on Mn made several metals' volumes over 5% too large in our tests."], "caution": "Some of these results are doubtful; see the notes after them.", "structure": {"cell": {"a": 4.058, "c": 14.263}, "sites": [["Mn", "2a", 0, 0, 0], ["Mn", "4e", 0, 0, 0.2494], ["Pt", "8g", 0, 0.5, 0.121], ["Al", "2b", 0, 0, 0.5]], "relaxed_in": "r²SCAN", "before_relaxation": {"source": "a calculated one from the Alexandria database", "space_group": "I4/mmm", "cell": {"a": 4.081, "c": 14.294}, "sites": [["Mn", "2a", 0, 0, 0], ["Mn", "4e", 0, 0, 0.2507], ["Pt", "8g", 0, 0.5, 0.1211], ["Al", "2b", 0, 0, 0.5]]}}, "values": {"formation_energy_eV_per_atom": -0.831, "energy_above_hull_meV_per_atom": 16, "cohesive_energy_eV_per_atom": 5.33, "band_gap_eV": 0.0, "states_at_fermi_level_per_eV_per_atom": 0.18, "unenhanced_sommerfeld_coefficient_mJ_per_K2_per_mol_of_atoms": 0.42, "density_g_per_cm3": 13.75, "volume_Å3_per_atom": 14.68, "magnetic_order": "antiferromagnetic", "kind_of_order_is_decided_in_this_method": true, "net_moment_μB_per_formula_unit": 0.0, "formation_energy_with_spin_orbit_eV_per_atom": -0.806, "band_gap_with_spin_orbit_eV": 0.0, "states_at_fermi_level_with_spin_orbit_per_eV_per_atom": 0.19, "dimensions_of_bonding": 3, "is_polar": false, "nearest_neighbours_Å": {"Mn–Pt": 2.66, "Pt–Al": 2.66}, "neighbours": {"Mn1": "8 Pt at 2.66 Å and 4 Al at 2.87 Å [cuboctahedron]", "Mn2": "8 Pt (4 at 2.73 and 4 at 2.74 Å) and 4 Mn at 2.87 Å [cuboctahedron]", "Pt": "6 Mn (2 at 2.66, 2 at 2.73 and 2 at 2.74 Å), 2 Al at 2.66 Å and 4 Pt at 2.87 Å [cuboctahedron]", "Al": "8 Pt at 2.66 Å and 4 Mn at 2.87 Å [cuboctahedron]"}, "lowest_mixture_of_other_formulas": [{"formula": "MnPt", "space_group": "P4/mmm", "share_of_atoms": 0.75, "formation_energy_eV_per_atom": -0.76, "structure_is_from": "the Materials Project"}, {"formula": "PtAl", "space_group": "P2_13", "share_of_atoms": 0.25, "formation_energy_eV_per_atom": -1.11, "structure_is_from": "the Materials Project"}], "energy_above_that_mixture_meV_per_atom": 16}, "notes_on_the_results": {"notes": ["In its magnetic order, a distortion strains the crystal by up to 0.4%, which is averaged out in the structure that is given.", "Its electrons could fill whole bands, but these overlap the next by at least 1.34 eV."]}, "run_times": {"relaxation_and_ground_state": ["The learned potential PET-OMat, first guess at the structure, which DFT may not use (8 atoms): 10 s on 4 vCPUs (AMD EPYC).", "Our DFT code, r²SCAN single point, 8 runs (spin-polarised): from 8 s (8 atoms, 288 k-points, light settings) to 38 s (8 atoms, 800 k-points) on 4 vCPUs (AMD EPYC), summing to 1.9 min.", "Our DFT code, r²SCAN single point, 6 runs (16 atoms, spin-polarised): from 10 s (144 k-points, light settings) to 26 s (400 k-points) on 16 vCPUs (AMD EPYC), summing to 84 s.", "Our DFT code, r²SCAN relaxation, 6 runs (spin-polarised): from 9 s (8 atoms, 800 k-points, 4 steps) to 30 s (16 atoms, 400 k-points, 4 steps) on 16 vCPUs, summing to 1.8 min.", "Our DFT code, r²SCAN single point with band energies (16 atoms, 400 k-points, bands at 173 k-points, spin-polarised): 55 s on 16 vCPUs (AMD EPYC).", "Our DFT code, r²SCAN single point with density of states (16 atoms, 90 k-points, 720-point k-mesh for the density of states, spin-polarised): 31 s on 16 vCPUs (AMD EPYC).", "Our DFT code, r²SCAN+SOC single point with density of states (16 atoms, 90 k-points, 720-point k-mesh for the density of states): 79 s on 16 vCPUs (AMD EPYC).", "Together these used 1.7 vCPU-hours."]}}